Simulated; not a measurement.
{"formula": "Ba5AuZn4", "space_group": "P4/mmm", "property": "orbital make-up of the electronic states", "method": {"name": "r²SCAN, with Löwdin's projections of the states", "program": "our DFT code", "known_error": "In our tests on 61 crystals, our DFT code and VASP agreed within 0.05 eV on a centre and 1 point on a share nine times in ten, but another choice of orbitals often changes a share by 10 to 60% of itself, and typically moves a centre by 0.1 eV, or by 0.3 for an early metal's d and 0.7 for a metal's p."}, "notes": ["Our DFT code projects the states on free atoms' orbitals, made orthogonal by Löwdin's method, and our own script averages over energy, so counts and shares are approximate.", "A shell's centre is the mean energy of the middle 80% of its filled states, over all its element's atoms, and its marks are the means around their 10% and 90% points. Its count includes its share of the bonds, so a formally empty shell has one too.", "In our tests against measurement (in arXiv:1505.05245 and arXiv:2007.11150), r²SCAN put the d states of Zn and Cd 1.6 to 3.2 eV too high.", "Energies are from the Fermi level, and states are counted down to −12 eV, or −17 for Ba 5p and Zn 3d. A shell may have gaps between its marks, so its centre is a mean and needn't be a level. Weight in a distant band can pull a mark far out, and the centre too.", "Densities of states are of both spins, and are converged to about 5%, except beside narrow peaks and in dips. Those at the Fermi level are averaged over about 0.1 eV, so beside a steep edge they take in its tail.", "The rest of the states lies in shells that aren't named, such as most elements' outer s, or in no orbital, as between the atoms. Most metals' empty p shells aren't projected on, so their neighbours' counts and shares take in part of that weight.", "The empty d shell of Ba is projected on for the shares, and not for the counts.", "The d shell of Ba is wide enough to take in part of the neighbours' states, so its weight at the Fermi level can be too high.", "These states are calculated without spin–orbit coupling, which would split Au 5d and Ba 5p."], "values": {"filled_shells": {"Ba 5p": {"electrons_per_atom": 6.0, "centre_eV": -14.14, "lower_mark_eV": -14.5, "upper_mark_eV": -13.8}, "Au 5d": {"electrons_per_atom": 9.9, "centre_eV": -4.45, "lower_mark_eV": -4.7, "upper_mark_eV": -4.1}, "Zn 3d": {"electrons_per_atom": 10.0, "centre_eV": -7.21, "lower_mark_eV": -7.3, "upper_mark_eV": -7.2}}, "states_at_the_fermi_level_per_eV_per_atom": 0.87, "mean_states_per_eV_per_atom_in_ranges_from_the_fermi_level": {"−1.5 to 0 eV": 0.59, "−0.3 to 0 eV": 0.91, "0 to 0.3 eV": 0.74, "0 to 1.5 eV": 0.76}, "shares_at_the_fermi_level_percent": {"Ba 5d": 62, "Au 5d": 1, "the rest": 37}, "states_at_the_fermi_level_per_eV_per_atom_of_its_element": {"Ba 5d": 1.07, "Au 5d": 0.066, "Zn 3d": 0.006}}, "structure": {"cell": {"a": 4.055, "c": 20.406}, "sites": [["Ba", "1a", 0, 0, 0], ["Ba", "2g", 0, 0, 0.2011], ["Ba", "2g", 0, 0, 0.4037], ["Au", "1d", 0.5, 0.5, 0.5], ["Zn", "2h", 0.5, 0.5, 0.1012], ["Zn", "2h", 0.5, 0.5, 0.3001]], "relaxed_in": "r²SCAN", "starting_structure": "a calculated one from the Alexandria database"}, "ground_state": {"method": "r²SCAN", "program": "our DFT code", "energy_above_hull_meV_per_atom": 38, "magnetic_order": "none"}, "notes_on_the_results": {"notes": ["Within 1.5 eV of the Fermi level the density of states, per eV and atom and averaged over about 0.1 eV, is highest (1.02) at +0.85 eV. It stays above half of that from −0.88 to +1.43 eV. Within 1.5 eV of the Fermi level it is lowest (0.083) at the lower end of that range."]}, "run_times": {"this_property": ["Our DFT code, r²SCAN single point with density of states, 2 runs (10 atoms, 243 k-points, 1,024-point k-mesh for the density of states): 26 s each on 16 vCPUs (AMD EPYC).", "Of these, the runs added for the analysis of the shells (methods run: r²SCAN) used 6.9 vCPU-minutes.", "Of these, the runs added for the analysis of the Fermi level (methods run: r²SCAN) used 6.9 vCPU-minutes.", "A calculation may also rest on runs that weren't added for it."]}}